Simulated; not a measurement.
{"formula": "MoO3", "space_group": "P2_1/c", "property": "lattice thermal conductivity", "of": {"temperature_K": 600}, "method": {"name": "the phonons' Boltzmann equation with three-phonon, four-phonon and isotope scattering, and wave-like tunnelling between branches, on forces from r²SCAN", "program": "The DFT code, phono3py 4.13 and FourPhonon 1.3, with our own scripts for the force constants", "known_error": "In our test of r²SCAN near 300 K on 7 crystals with such strongly damped phonons, it was typically a factor of 1.4 from the measured value, and mostly too low."}, "notes": ["The conductivity is a mean over directions, for the perfect lattice as it is at 0 K, whether or not that survives to this temperature.", "The force constants were fitted to the forces in 86 randomly displaced supercells, with Born charges found by perturbation theory with r²SCAN.", "The strongest bonds set the cubic forces' share, which says little of a loosely held atom.", "The carriers' medians are weighted by the heat that each mode carries, and that of the free path needn't be the product of the other two. These medians follow whichever modes still carry the heat, so more scattering can raise them.", "Branches are counted from the lowest at each wavevector.", "The phonons' mesh has 441 wavevectors, and a listed mode's share of the heat is that of all its equivalent wavevectors together. The modes nearest Γ also stand for the longer waves that the mesh misses, so their shares, and those of the lowest frequencies, depend on the mesh. The four-phonon rates are sampled at random, so the lifetime and share of a mode that is scattered mostly that way can be far off.", "Tunnelling between branches is in the conductivity, and is left out of the shares of the heat and of the medians.", "The grains' walls are taken to scatter every phonon. The values by axis within one grain have the bulk crystal's tunnelling.", "An element's sites are numbered in the order in which the structure lists them.", "Wavevectors q are in the reciprocal axes of the conventional cell.", "The remaining notes are on the crystal's structure and ground state.", "A crystal with this formula and space group has been made, but this one began from another, predicted structure, and needn't have the same arrangement of atoms.", "The gap in r²SCAN is typically 20 to 30% too narrow, by our tests."], "caution": "Some of these results are doubtful; see the notes after them.", "structure": {"cell": {"a": 5.53, "b": 5.484, "c": 7.183, "beta": 91.26}, "sites": [["Mo", "4e", 0.2437, 0.1665, 0.2411], ["O", "4e", 0.0238, 0.505, 0.2846], ["O", "4e", 0.2537, 0.1884, 0.5033], ["O", "4e", 0.4597, 0.5574, 0.7151]], "relaxed_in": "r²SCAN", "starting_structure": "a guess, made by putting other elements into another crystal's structure, and relaxing or resizing it with learned potentials"}, "values": {"conductivity_W_per_m_K": 3.1, "conductivity_by_axis_W_per_m_K": {"a": 2.4, "b": 2.4, "c": 4.5}, "isotopically_pure_conductivity_W_per_m_K": 3.1, "conductivity_in_100_nm_grains_W_per_m_K": 2.9, "conductivity_by_axis_within_one_100_nm_grain_W_per_m_K": {"a": 2.2, "b": 2.3, "c": 4.3}, "frequency_below_which_heat_is_carried_in_100_nm_grains_cm-1": {"50%": 123, "90%": 709}, "percent_of_heat_by_the_lowest_three_branches_in_100_nm_grains": 38, "lattice_thermal_diffusivity_mm2_per_s": 1.1, "isochoric_heat_capacity_MJ_per_m3_K": 2.74, "heat_carriers": {"median_free_path_nm": 2.0, "median_speed_km_per_s": 3.0, "median_lifetime_ps": 0.7, "percent_of_heat_capacity_that_carries_half_the_heat": 7.6}, "frequency_below_which_heat_is_carried_cm-1": {"50%": 119, "90%": 700}, "percent_of_heat_by_frequency_cm-1": {"0 to 100": 42, "100 to 200": 22, "200 to 300": 7, "300 to 400": 7, "400 to 500": 2, "500 to 600": 3, "600 to 700": 7, "700 to 800": 4, "800 to 900": 5, "over 900": 1}, "percent_of_heat_by_branch": {"1": 15, "2": 14, "3": 12, "4": 5, "5": 3, "6": 3, "7 to 48": 49}, "modes_that_carry_the_most_heat": [{"branch": 2, "at": "q = (0, 0, 1/7)", "equivalent_wavevectors": 2, "frequency_cm-1": 20, "speed_km_per_s": 3.3, "lifetime_ps": 20, "percent_of_heat": 1.3}, {"branch": 3, "at": "q = (0, 1/9, 1/7)", "equivalent_wavevectors": 4, "frequency_cm-1": 48, "speed_km_per_s": 5.8, "lifetime_ps": 3.1, "percent_of_heat": 1.2}, {"branch": 1, "at": "q = (1/7, 1/9, 0)", "equivalent_wavevectors": 4, "frequency_cm-1": 30, "speed_km_per_s": 2.9, "lifetime_ps": 9.6, "percent_of_heat": 1.1}, {"branch": 3, "at": "q = (1/7, 0, 0)", "equivalent_wavevectors": 2, "frequency_cm-1": 37, "speed_km_per_s": 5.0, "lifetime_ps": 4.5, "percent_of_heat": 1.0}, {"branch": 3, "at": "q = (0, 0, 1/7)", "equivalent_wavevectors": 2, "frequency_cm-1": 42, "speed_km_per_s": 6.3, "lifetime_ps": 3.6, "percent_of_heat": 0.9}, {"branch": 2, "at": "q = (1/7, 1/9, 0)", "equivalent_wavevectors": 4, "frequency_cm-1": 34, "speed_km_per_s": 3.1, "lifetime_ps": 5.9, "percent_of_heat": 0.8}, {"branch": 1, "at": "q = (1/7, 1/9, −1/7)", "equivalent_wavevectors": 4, "frequency_cm-1": 36, "speed_km_per_s": 3.0, "lifetime_ps": 7.3, "percent_of_heat": 0.8}, {"branch": 2, "at": "q = (0, 1/9, 1/7)", "equivalent_wavevectors": 4, "frequency_cm-1": 32, "speed_km_per_s": 3.4, "lifetime_ps": 5.0, "percent_of_heat": 0.7}], "heat_capacity_weighted_anharmonic_linewidth_percent_of_frequency": 5.3, "cubic_forces_at_classical_thermal_displacements_percent_of_harmonic": 20, "four_phonon_percent_of_heat_carrying_phonons_scattering": 21, "tunnelling_percent_of_conductivity": 26}, "ground_state": {"method": "r²SCAN", "program": "dft", "energy_above_hull_meV_per_atom": 0, "magnetic_order": "none"}, "notes_on_the_results": {"notes": ["The conductivity would be 23% higher without four-phonon scattering, and 3% lower in the relaxation-time approximation.", "Our own correction for the longest sound waves, which phono3py's mesh samples poorly, gives 4% of the conductivity.", "Tunnelling isn't calculated again for the mean values without four-phonon scattering, with one isotope of each element and in grains, but is held at 0.80 W/(m K).", "By the fitted force constants, the lowest optical mode at Γ is 59 cm⁻¹, with 81% of its kinetic energy on O (49% on O3 and 25% on O1) and 19% on Mo; and the lowest mode of the waves that double the cell, at q = (0, 0, 1/2), is 55 cm⁻¹, with 58% of its kinetic energy on O (34% on O3 and 20% on O1) and 42% on Mo.", "At 600 K its phonons are strongly damped. Heat then also shifts their frequencies, which is left out, and can change the value by a third or more.", "A separate calculation of its harmonic spectrum, by frozen waves, found no imaginary mode at its own wavevectors."]}, "run_times": {"this_property": ["Drawing of randomly displaced supercells: 1 s on 4 vCPUs (AMD EPYC).", "r²SCAN single point, 60 runs: from 8 s (80 atoms, 4 k-points) to 19 s (80 atoms, 2×2×2 k-mesh) on 16 vCPUs (AMD EPYC), summing to 12 min.", "r²SCAN single point, 30 runs: from 14 s (64 atoms, 4 k-points) to 26 s (48 atoms, 2×2×2 k-mesh) on 4 vCPUs (AMD EPYC), summing to 9.4 min.", "r²SCAN DFPT permittivity and Born charges with their ground state (16 atoms, 72 k-points, further k-points of its own for the field's response): 22 s on 16 vCPUs (AMD EPYC).", "phono3py and FourPhonon, phonon Boltzmann transport with three-phonon scattering and randomly sampled four-phonon processes, after a fit of force constants to given forces (16 atoms, 441 three-phonon q-points): 4.4 min on 16 vCPUs (Intel Xeon).", "Together these used 5.0 vCPU-hours."]}}